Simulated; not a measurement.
{"formula": "ZrTi2Fe3", "space_group": "P4/mmm", "property": "relaxed structure and formation energy", "method": {"name": "r²SCAN", "program": "dft", "known_error": "On magnetic metals in our tests, it missed measured formation enthalpies by 0.08 eV per atom and volumes by 2% on average. Its competing phases and elements may have used any of our builds. Put on one zero, their energies agreed within 0.13 meV per atom in nine of ten, but about one magnetic run in fifty ended in another state."}, "notes": ["A learned potential took the relaxation's first steps, and DFT finished it. No distortion of lower symmetry was looked for, except any that an order of spins or orbitals brings, so the crystal may be unstable against one.", "The hull is built from a list of measured and predicted phases of these elements, in the same method. Most of those were relaxed by a learned potential and then loosely by DFT, which in a few left the potential's cell as it was.", "In our tests the cohesive energies of 22 transition metals missed by 0.4 eV per atom on average, and a compound carries its elements' errors in proportion.", "The states at the Fermi level are averaged over about 0.1 eV.", "A label such as Fe1 counts that element's sites, in the structure's order.", "Our list of phases has no other structure of this formula, so none was compared.", "r²SCAN puts the magnetic metals Cr, Fe and Co too low in energy beside many of their compounds, so one that has been made can seem unstable, most of all where that element is among its competing phases. In our tests, the formation energies of CoSb, Co₂P, Zr₂Co, HfCo₂, FeGe, FeSi and Cr₃Si lay about 0.1 to 0.2 eV per atom above measured ones, but those of Pt's alloys with Cr or Fe (CrPt₃, FePt, FePt₃ and Fe₃Pt) lay about as far below.", "r²SCAN can give a metal moments that are too large, or that the real one lacks, and can choose the wrong order."], "structure": {"cell": {"a": 3.078, "c": 9.272}, "sites": [["Zr", "1a", 0, 0, 0], ["Ti", "2g", 0, 0, 0.3387], ["Fe", "1d", 0.5, 0.5, 0.5], ["Fe", "2h", 0.5, 0.5, 0.1845]], "relaxed_in": "r²SCAN", "before_relaxation": {"source": "a calculated one from the Alexandria database", "space_group": "P4/mmm", "cell": {"a": 3.014, "c": 9.172}, "sites": [["Zr", "1a", 0, 0, 0], ["Ti", "2g", 0, 0, 0.3399], ["Fe", "1d", 0.5, 0.5, 0.5], ["Fe", "2h", 0.5, 0.5, 0.1845]]}}, "values": {"formation_energy_eV_per_atom": -0.119, "energy_above_hull_meV_per_atom": 83, "cohesive_energy_eV_per_atom": 4.96, "band_gap_eV": 0.0, "states_at_fermi_level_per_eV_per_atom": 0.78, "unenhanced_sommerfeld_coefficient_mJ_per_K2_per_mol_of_atoms": 1.83, "density_g_per_cm3": 6.7, "volume_Å3_per_atom": 14.64, "magnetic_order": "ferrimagnetic", "kind_of_order_is_decided_in_this_method": true, "net_moment_μB_per_formula_unit": 2.1, "dimensions_of_bonding": 3, "is_polar": false, "nearest_neighbours_Å": {"Ti–Fe": 2.6, "Zr–Fe": 2.77}, "neighbours": {"Zr": "8 Fe at 2.77 Å, 4 Zr at 3.08 Å and 2 Ti at 3.14 Å", "Ti": "8 Fe (4 at 2.60 and 4 at 2.64 Å), 5 Ti (1 at 2.99 and 4 at 3.08 Å) and 1 Zr at 3.14 Å", "Fe1": "8 Ti at 2.64 Å and 6 Fe (2 at 2.93 and 4 at 3.08 Å)", "Fe2": "4 Ti at 2.60 Å, 4 Zr at 2.77 Å and 5 Fe (1 at 2.93 and 4 at 3.08 Å)"}, "lowest_mixture_of_other_formulas": [{"formula": "TiFe", "space_group": "Pm-3m", "share_of_atoms": 0.667, "formation_energy_eV_per_atom": -0.228, "structure_is_from": "the Materials Project"}, {"formula": "ZrFe2", "space_group": "Fd-3m", "share_of_atoms": 0.25, "formation_energy_eV_per_atom": -0.199, "structure_is_from": "the Materials Project"}, {"formula": "Zr", "share_of_atoms": 0.083}], "energy_above_that_mixture_meV_per_atom": 83}, "notes_on_the_results": {"notes": ["The formation energy is relative to ω-Zr (lower in r²SCAN than its usual form), ω-Ti (lower in r²SCAN than its usual form) and ferromagnetic bcc Fe."]}, "run_times": {"relaxation_and_ground_state": ["The learned potential PET-OMat, first guess at the structure, which DFT may not use (6 atoms): 8 s on 4 vCPUs (AMD EPYC).", "r²SCAN single point, 4 runs (spin-polarised): from 13 s (6 atoms, 128 k-points) to 3.1 min (12 atoms, 192 k-points, light settings) on 4 vCPUs (AMD EPYC), summing to 4.0 min.", "r²SCAN relaxation, 2 runs (6 atoms, 432 k-points): 8 s (7 steps) and 45 s (spin-polarised, 8 steps) on 4 vCPUs (AMD EPYC).", "r²SCAN relaxation, 9 runs: from 10 s (6 atoms, 1,024 k-points, 3 steps) to 76 s (12 atoms, 216 k-points, spin-polarised, 8 steps) on 16 vCPUs, summing to 5.4 min.", "r²SCAN single point, 33 runs: from 6 s (6 atoms, 384 k-points, spin-polarised, light settings) to 74 s (12 atoms, 200 k-points, spin-polarised, light settings) on 4 vCPUs (AMD EPYC), summing to 13 min.", "r²SCAN single point, 5 runs (12 atoms, spin-polarised): from 10 s (200 k-points, light settings) to 44 s (512 k-points) on 16 vCPUs, summing to 97 s.", "r²SCAN single point with band energies (6 atoms, 1,014 k-points, bands at 234 k-points, spin-polarised): 13 s on 16 vCPUs (AMD EPYC).", "Together these used 3.1 vCPU-hours."]}}